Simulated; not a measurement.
{"formula": "KScO2", "space_group": "R-3m", "property": "point defect", "of": {"defect": "O vacancy"}, "method": {"name": "DD-RSH-CAM supercell at one k-point, with the atoms held where r²SCAN left them after a search in PBEsol, and corrected for its size", "program": "VASP 6.6.1, with our DFT code for the band gap and the permittivities, and pydefect 0.10.1 for the correction", "known_error": "Seven anion vacancies' levels were 0.2 eV from measured ones on average."}, "notes": ["Charges from +2 to 0 were calculated, in a supercell of 64 atoms whose images lie 9.6 Å apart. There, at one mean-value k-point, away from Γ, VASP relaxed five defect structures with PBEsol, and then, with r²SCAN, the best at each charge that the defect held. A relaxation stops, often at its first step in the second functional, once it is predicted to gain under 4 meV more in the first or 8 meV in the second, and that gain is counted. One that runs out of steps may have up to 50 meV left. The size correction (after Kumagai and Oba) uses a static permittivity of 8.4 to 19.0 by axis.", "In our tests on nine oxides of Zn, Cd or main-group metals, DD-RSH-CAM's gap was always wider than the measured one, by 0.7 eV on average. So this gap may be too wide, and levels may lie nearer one edge or both than is given.", "The remaining notes are on the crystal's structure and ground state.", "The gap in r²SCAN is typically 20 to 30% too narrow, by our tests."], "caution": "Some of these results are doubtful; see the notes after them.", "values": {"host_band_gap_eV": 7.14, "stable_charges": [2, 1, 0], "further_charges_may_be_stable": true, "transition_levels": [{"charges": "+2/+1", "above_valence_band_eV": 3.76, "below_conduction_band_eV": 3.38}, {"charges": "+1/0", "above_valence_band_eV": 5.23, "below_conduction_band_eV": 1.91}]}, "structure": {"cell": {"a": 3.213, "c": 18.314}, "sites": [["K", "3a", 0, 0, 0], ["Sc", "3b", 0, 0, 0.5], ["O", "6c", 0, 0, 0.226]], "relaxed_in": "r²SCAN", "starting_structure": "a calculated one from the Materials Project"}, "ground_state": {"method": "r²SCAN", "program": "our DFT code", "energy_above_hull_meV_per_atom": 0, "magnetic_order": "none"}, "notes_on_the_results": {"notes": ["VASP then ran DD-RSH-CAM on three of the defect's structures and on the perfect cell, with the atoms held. Those are the states that were stable in r²SCAN or might become so, and the hybrid hasn't tested any other charge. The valence-band top is the perfect cell's highest level, moved by r²SCAN's step from its k-point to the true top, and the gap of 7.1 eV is DD-RSH-CAM's by our DFT code. DD-RSH-CAM's share of exact exchange falls from 100% at short range to 28% at long range, which is the inverse of the crystal's electronic permittivity, and is half way between at 0.3 Å.", "As the Fermi level rises through the gap, the defect's charge goes from +2 to +1, then 0. (+2/+1) lies 3.76 eV above the valence-band top and 3.38 eV below the conduction-band bottom. (+1/0) lies 5.23 eV above the valence-band top and 1.91 eV below the conduction-band bottom. No negative state was found to be stable in the gap.", "Counting from the valence-band top, the study from r²SCAN's energies, in HSE06's gap of 5.4 eV, has (+2/+1) at 2.77 eV; (+1/0) at 4.18 eV. That puts (+2/+1) 2.60 eV and (+1/0) 1.18 eV below HSE06's conduction-band bottom.", "At a charge of +2, its 3 nearest Sc (at first 2.15 Å away) move about 0.25 Å outwards. At a charge of +1, with one unpaired electron and 81% of the atoms' spin on three Sc and three K, its 3 nearest Sc (at first 2.15 Å away) move about 0.15 Å outwards. At a charge of 0, its 3 nearest Sc (at first 2.15 Å away) move about 0.05 Å outwards.", "No run was made at a negative charge, since the search stops where PBEsol shows no level of the defect's own for more electrons, so such a state isn't ruled out."]}, "run_times": {"this_property": ["Our DFT code, r²SCAN DFPT permittivity and Born charges with their ground state (4 atoms, 196 k-points, further k-points of its own for the field's response): 10 s on 4 vCPUs (AMD EPYC).", "Our DFT code, RPA@r²SCAN dielectric matrix at one q-point with its ground state (4 atoms, 16 k-points, 490 empty bands, 150 eV screening cutoff): 3 s on 4 vCPUs (Intel Xeon).", "Our DFT code, DD-RSH-CAM single point (4 atoms, 100 k-points): 77 s on 16 vCPUs (Intel Xeon).", "Our DFT code, DD-RSH-CAM's screened stand-in single point with band energies (4 atoms, 100 k-points, bands at 4 k-points): 73 s on 16 vCPUs (Intel Xeon).", "Our DFT code, r²SCAN single point (4 atoms, 196 k-points): 2 s on 4 vCPUs (AMD EPYC).", "Our DFT code, HSE06 single point with band energies (4 atoms, 100 k-points, bands at 4 k-points): 77 s on 16 vCPUs (Intel Xeon).", "Our DFT code, r²SCAN single point with band energies (4 atoms, 432 k-points, bands at 4 k-points): 4 s on 4 vCPUs (AMD EPYC).", "Our DFT code, r²SCAN DFPT Γ-point phonons, permittivity and Born charges with their ground state (4 atoms, 196 k-points, further k-points of its own for the field's response): 13 s on 4 vCPUs (AMD EPYC).", "pydefect, finite-size charge corrections, 7 runs: 2 to 3 s each on 4 vCPUs (AMD EPYC), summing to 16 s.", "Its runs, timed or not, include those on the perfect crystal, and the semilocal search for the defect's structures."]}}